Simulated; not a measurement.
{"formula": "Tm2Ti2O7", "space_group": "Fd-3m", "property": "doping limits", "method": {"name": "r²SCAN supercells of the charged native defects, at one k-point, corrected for their size, and set against HSE06's band edges", "program": "VASP 6.6.1, with our DFT code for the band edges and the permittivity, and pydefect 0.10.1 for the correction", "known_error": "Where two crystals' limits differed by 0.75 eV or more, the one with the lower value had reached the higher measured carrier density in 26 of 26 p-type pairs, mostly against three oxides, and 36 of 47 n-type ones, and in wide gaps the limits can be too hopeful by 0.7 eV or more."}, "notes": ["A limit is the Fermi level at which the first of these native defects costs nothing, and says nothing of whether a dopant dissolves or is shallow.", "The remaining notes are on the crystal's structure and ground state.", "A real form can lie above another if it is made at high pressure or temperature. DFT can also misrank two forms, as r²SCAN puts rutile above anatase, and hcp Co above bcc.", "Tm is calculated as trivalent, with its 4f electrons held in the core, so their moment and levels are left out. Its PAW file is pslibrary's, regenerated with an added f projector that was set by agreement with VASP.", "Tm's empty 4f level may really lie below the conduction band, and narrow the gap.", "The gap in r²SCAN is usually too narrow, unless a real 4f level lies inside it."], "structure": {"origin_choice": 2, "cell": {"a": 9.996}, "sites": [["Tm", "16c", 0, 0, 0], ["Ti", "16d", 0.5, 0.5, 0.5], ["O", "8a", 0.125, 0.125, 0.125], ["O", "48f", 0.4176, 0.125, 0.125]], "relaxed_in": "r²SCAN", "starting_structure": "a calculated one from the Materials Project"}, "values": {"host_band_gap_eV": 4.41, "p_type_limit_above_valence_band_eV": 1.57, "n_type_limit_below_conduction_band_eV": 0.8, "growth_for_these_limits": "the best for each doping"}, "ground_state": {"method": "r²SCAN", "program": "our DFT code", "energy_above_hull_meV_per_atom": 16, "magnetic_order_without_4f_moments": "none"}, "notes_on_the_results": {"notes": ["The limits are from vacancies of Tm, Ti and O; interstitial Tm, Ti and O; the antisites O on Tm, O on Ti, Tm on O, Ti on O, Ti on Tm and Tm on Ti. Net charges are in brackets, with any spin. With its electrons paired, each is taken at its usual charges, or, if it has none, at growing charges of both signs, up to one that is too great for it, and beyond 4 only as far as its ions' full charges lead. Unpaired electrons are tried where one of those states has a level for them. A listed state needn't be the defect's stable one anywhere in the gap, and at a high charge may include carriers that the host traps beside it. The supercell has 88 atoms, and its images lie 10.0 Å apart. There, at one mean-value k-point, away from Γ, VASP relaxed 87 defect structures with PBEsol, and then, with r²SCAN, each defect's best at each charge that it held. A relaxation stops, often at its first step in the second functional, once it is predicted to gain under 4 meV more in the first or 8 meV in the second, and that gain is counted. One that runs out of steps may have up to 50 meV left. The size correction (after Kumagai and Oba) uses a static permittivity of over 200.", "Aligned by the mean electrostatic potential, HSE06's valence-band top lies 0.69 eV below r²SCAN's, and its conduction-band bottom 0.55 eV above r²SCAN's, whose gap is 3.17 eV with the supercell's settings. The 4f electrons of Tm are held in the core, so any band edge, level or trapping that they would bring is left out. HSE06 can make a gap this wide too narrow, and both limits too hopeful. In our tests the limits were up to 0.7 eV too hopeful in main-group oxides and nitrides, and the gaps fell shortest in salts, while those of titanates and a tantalate were about right. The chemical potentials are bounded by the crystal's competing phases, calculated in our DFT code with r²SCAN at 0 K, and by O₂ at 1000 K and 1 bar, with free energies from CODATA and the NIST-JANAF tables. Any lower form of its own formula is ignored.", "p-type limit: 1.57 eV, counted from the valence-band top into the gap. With the Fermi level there, the O vacancy (2+) costs nothing. This is in the growth that favours p-type doping most, with chemical potentials, counted from the elements at 0 K, of −8.56 eV for Tm, −7.86 eV for Ti and −1.10 eV for O, in equilibrium with O₂ gas at 1000 K and 1 bar and solid Tm₂TiO₅ from the Materials Project.", "In that growth, with the Fermi level at the valence-band top, the formation energies, in the order in which the donors would pin it, are −3.14 eV for the O vacancy (2+), −8.98 eV for Ti on O (6+), −4.54 eV for interstitial Ti (4+), −5.68 eV for Ti on O (5+, spin 1/2), −1.13 eV for Ti on Tm (+), −4.42 eV for Tm on O (5+), −2.10 eV for Ti on O (4+), −1.47 eV for interstitial Ti (3+, spin 1/2), −1.46 eV for interstitial Tm (3+), −1.03 eV for Tm on O (4+, spin 1/2), 1.51 eV for Ti on O (3+, spin 1/2), 2.48 eV for Tm on O (3+), 3.77 eV for O on Ti (3+, spin 1/2), 5.68 eV for Ti on O (2+), 6.30 eV for Tm on O (2+, spin 1/2), 7.38 eV for O on Ti (2+), 6.05 eV for O on Tm (+), 6.44 eV for O on Ti (+, spin 1/2) and 9.89 eV for Tm on O (+). Where a defect costs more at a greater charge, by these energies it never takes that charge with the Fermi level in the gap. Around the O vacancy (2+), its 2 nearest Ti (at first 1.95 Å away) move about 0.25 Å outwards.", "n-type limit: 0.80 eV, counted from the conduction-band bottom into the gap. With the Fermi level there, the Tm vacancy (3−) costs nothing. This is in the growth that favours n-type doping most, with chemical potentials, counted from the elements at 0 K, of −5.10 eV for Tm, −3.25 eV for Ti and −3.41 eV for O, in equilibrium with solid Tm₂TiO₅ from the Materials Project and solid Tm₃Ti₄O₁₂ (structure by analogy). The limit depends on how stable solid Tm₃Ti₄O₁₂ really is, for which only a predicted structure was used.", "In that growth, with the Fermi level at the conduction-band bottom, the formation energies, in the order in which the acceptors would pin it, are −2.39 eV for the Tm vacancy (3−), −1.38 eV for interstitial O (2−), −1.01 eV for the Ti vacancy (4−), 0.26 eV for Tm on Ti (−), 1.65 eV for O on Tm (3−), 3.19 eV for Ti on O (4−, spin 1), 3.61 eV for O on Ti (4−), 6.19 eV for O on Ti (3−, spin 1/2), 6.23 eV for Ti on O (3−, spin 1/2), 5.52 eV for O on Tm (2−, spin 1/2), 3.11 eV for interstitial O (−, spin 1/2), 6.33 eV for Ti on O (2−, spin 1), 8.59 eV for O on Ti (2−), 7.08 eV for Ti on O (−, spin 3/2), 7.15 eV for Tm on O (−, spin 1), 8.78 eV for O on Tm (−) and 11.23 eV for O on Ti (−, spin 1/2). For a lower form of O on Tm (−) and O on Ti (6−) there is only a rough estimate from PBEsol, by which each would pin the Fermi level later. Around the Tm vacancy (3−), its 8 nearest O (at first 2.16 to 2.43 Å away) move about 0.2 Å outwards.", "O on Tm (3+), O on Tm (2+) and O on Ti (4+) are left out, since each doesn't hold that charge here, and takes electrons from the valence band or from distant atoms. O on Tm (5−) and O on Tm (4−) are left out, since each doesn't hold that charge here, and gives electrons to the conduction band or to distant atoms. Whether a defect holds a charge was tested only in PBEsol or r²SCAN, so a state that is left out might be held with the Fermi level between r²SCAN's band edge and HSE06's. One of the runs for each of O on Ti (4+) and O on Tm (5−) gave no usable energy, so a cheaper form may have been missed. A hole or an electron in a wide orbital that is made of a band's own states is taken to move with that band's edge from r²SCAN to HSE06. The formation energies above include that change, which is 1.37 eV for O on Ti (2+), 0.69 eV for interstitial O (−, spin 1/2) and 0.55 eV for Ti on O (3−, spin 1/2).", "The remaining notes are on the crystal's structure and ground state.", "The crystal lies 16 meV per atom above another structure of this formula, one from the Materials Project in space group P2_1."]}, "run_times": {"this_property": ["Our DFT code, r²SCAN single point (22 atoms, 4×4×4 k-mesh): 8 s on 4 vCPUs (AMD EPYC).", "Our DFT code, HSE06 single point with band energies (22 atoms, 3×3×3 k-mesh, bands at 1 k-point): 32 s on 16 vCPUs (AMD EPYC).", "Our DFT code, r²SCAN single point with band energies (22 atoms, 4×4×4 k-mesh, bands at 4 k-points): 5 s on 4 vCPUs (AMD EPYC).", "Our DFT code, r²SCAN DFPT Γ-point phonons, permittivity and Born charges with their ground state (22 atoms, 4×4×4 k-mesh, 6×6×6 k-mesh for the field's response in a reduced basis): 6.0 min on 16 vCPUs (AMD EPYC).", "pydefect, finite-size charge corrections, 127 runs: 2 to 4 s each on 4 vCPUs, summing to 4.7 min.", "Its runs, timed or not, include those on the perfect crystal, and any on an element, but not those behind its hull of competing phases."]}}